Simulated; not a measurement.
{"formula": "Sc2HfZn8", "space_group": "C2/m", "property": "Bader charges", "method": {"name": "r²SCAN, with Bader's analysis of the density", "program": "our DFT code", "known_error": "In our tests on over 100 crystals, our DFT code's and VASP's mean charges of an element differed by 0.01 e in the median, and by about 0.3 e at most, in perchlorates, where our DFT code's match a calculation with all the electrons."}, "notes": ["Sites are numbered by element in the order of the structure's list, and are given only where an element's atoms differ by 0.05 e or more.", "A Bader charge is not an oxidation state: in a salt it's usually smaller, and in an alloy it also counts how the atoms share the space.", "Our own script averages the atoms' charges, and gives any maximum of the density on a bond between two like atoms of a non-metal or metalloid to those atoms.", "Electrons between the atoms, as in an electride, count as an atom's unless the density has a maximum there.", "The values leave out spin–orbit coupling.", "The remaining notes are on the crystal's structure and ground state.", "The crystal's structure is within 0.1 Å of space group Immm."], "structure": {"cell": {"a": 14.902, "b": 4.621, "c": 5.548, "beta": 111.59}, "sites": [["Sc", "4i", 0.1876, 0, 0.6947], ["Hf", "2a", 0, 0, 0], ["Zn", "4h", 0, 0.2468, 0.5], ["Zn", "4i", 0.2006, 0, 0.2078], ["Zn", "4i", 0.3749, 0, 0.6462], ["Zn", "4i", 0.3774, 0, 0.1021]], "relaxed_in": "r²SCAN", "starting_structure": "a calculated one from the Alexandria database"}, "values": {"mean_charges_e": {"Sc": 1.47, "Hf": 1.4, "Zn": -0.54}, "charges_of_unlike_sites_e": {"Zn1": -0.54, "Zn2": -0.74, "Zn3": -0.43, "Zn4": -0.46}, "mean_basin_volumes_Å3": {"Sc": 11.3, "Hf": 17.1, "Zn": 17.2}}, "ground_state": {"method": "r²SCAN", "program": "our DFT code", "energy_above_hull_meV_per_atom": 81, "magnetic_order": "none"}, "run_times": {"this_property": ["Our DFT code, r²SCAN single point with Bader charges (11 atoms, 540 k-points): 35 s on 16 vCPUs (Intel Xeon)."]}}